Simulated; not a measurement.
{"formula": "Ba4OCl6", "space_group": "P6_3mc", "property": "Seebeck coefficient against doping and temperature", "of": {"carriers": "holes"}, "method": {"name": "Boltzmann equation at a constant relaxation time, on r²SCAN's bands with spin–orbit coupling and without rVV10", "program": "The DFT code and BoltzTraP2 26.3.1", "known_error": "In our only tests with gaps over 1 eV in r²SCAN, on three oxides and TiCoSb, whose gaps reach 2.2 eV, it fell short of all 14 measured coefficients, typically by a third. Our checks add no k-points between the lines that a note describes, so a value can occasionally be off by several times what they show, above all where many bands cross near an edge, as in a supercell."}, "notes": ["Each mass is that of one parabolic band with as many holes and the same conductivity or Seebeck coefficient.", "The values without an axis are for grains of all orientations side by side.", "While one sign of carrier conducts, the coefficient depends on how the relaxation time changes with energy, and not on its length. The second set of values has scattering in proportion to the density of states, which in doped crystals missed measurements by more, nearly always falling short, and sometimes had the wrong sign.", "Doping only moves the Fermi level in the static crystal's bands, which is crude at 10²¹ per cm³. Phonon drag and polarons are left out, and whether the crystal can be so doped or so heated isn't calculated.", "The remaining notes are on the crystal's structure and ground state.", "The gap of a halide in r²SCAN+rVV10 is typically 25 to 35% too narrow, by our tests."], "caution": "Some of these results are doubtful; see the notes after them.", "values": {"net_doping_per_cm3": [1e+18, 1e+19, 1e+20, 1e+21], "seebeck_coefficient_microvolt_per_K": {"300 K": [757, 559, 361, 166], "600 K": [799, 601, 402, 200], "900 K": [815, 616, 417, 215]}, "seebeck_coefficient_with_scattering_by_density_of_states_microvolt_per_K": {"300 K": [699, 500, 303, 111], "600 K": [769, 571, 372, 172], "900 K": [796, 598, 399, 198]}, "seebeck_coefficient_by_axis_microvolt_per_K": {"a": {"300 K": [758, 560, 362, 167], "600 K": [798, 599, 400, 198], "900 K": [812, 614, 415, 212]}, "c": {"300 K": [754, 555, 358, 164], "600 K": [805, 607, 408, 208], "900 K": [823, 625, 426, 225]}}, "conductivity_over_relaxation_time_1e18_per_ohm_m_s": {"300 K": [0.0022, 0.022, 0.21, 1.8], "600 K": [0.001, 0.01, 0.1, 0.9], "900 K": [0.00064, 0.0064, 0.064, 0.59]}, "conductivity_over_relaxation_time_by_axis_1e18_per_ohm_m_s": {"a": {"300 K": [0.0026, 0.025, 0.25, 2.1], "600 K": [0.0012, 0.012, 0.12, 1.1], "900 K": [0.00075, 0.0075, 0.074, 0.68]}, "c": {"300 K": [0.0014, 0.014, 0.13, 1.1], "600 K": [0.00065, 0.0065, 0.064, 0.58], "900 K": [0.00043, 0.0043, 0.043, 0.4]}}, "fermi_level_below_the_valence_band_top_eV": {"300 K": [-0.18, -0.12, -0.06, 0.0], "600 K": [-0.42, -0.3, -0.18, -0.05], "900 K": [-0.66, -0.48, -0.3, -0.12]}, "conductivity_mass_in_electron_masses": {"300 K": [13, 13, 13, 16], "600 K": [28, 28, 28, 31], "900 K": [44, 44, 44, 48]}, "seebeck_mass_in_electron_masses": {"300 K": [7.7, 7.7, 7.7, 7.1], "600 K": [5.3, 5.3, 5.3, 4.8], "900 K": [4.0, 4.0, 4.0, 3.6]}, "highest_power_factor_over_relaxation_time_1e10_W_per_m_K2_s": {"300 K": 5.0, "600 K": 3.6, "900 K": 2.7}, "doping_at_that_power_factor_per_cm3": {"300 K": 7e+20, "600 K": 1e+21, "900 K": 1e+21}, "seebeck_coefficient_at_that_power_factor_microvolt_per_K": {"300 K": 195, "600 K": 204, "900 K": 215}, "gap_of_these_bands_eV": 5.19}, "structure": {"cell": {"a": 9.968, "c": 7.487}, "sites": [["Ba", "2b", "1/3", "2/3", 0], ["Ba", "6c", 0.1955, 0.8045, 0.4349], ["O", "2b", "1/3", "2/3", 0.3333], ["Cl", "6c", 0.1448, 0.8552, 0.0325], ["Cl", "6c", 0.4716, 0.5284, 0.7199]], "relaxed_in": "r²SCAN+rVV10", "starting_structure": "a measured one from the Crystallography Open Database"}, "ground_state": {"method": "r²SCAN+rVV10", "program": "dft", "energy_above_hull_meV_per_atom": 0, "magnetic_order": "none"}, "notes_on_the_results": {"notes": ["The holes are so heavy that they may hop rather than move in bands, which the calculation assumes.", "The bands have a gap of 5.19 eV, against a gap of 5.20 eV without spin–orbit coupling. Without spin–orbit coupling the ground state has a narrower gap, of 5.07 eV, but these bands' own was kept.", "Within 0.3 eV of their top, the valence bands have maxima at H (2 valleys, shared by 2 bands), at L (3 valleys, 0.06 eV lower), at L (one valley, 0.07 eV lower) and at A (one valley, shared by 2 bands, 0.19 eV lower). Valleys with a barrier of under 15 meV between them count as one. Where two bands cross, the interpolation can make the crossing look like a valley.", "The sums count the calculated bands' states within 1.2 eV of the band edges, with BoltzTraP2's limit on the Fermi function's argument (fd._FD_XMAX) set to 60. For the second set, our script finds the mean squared velocity at each energy in bins of 0.005 meV, on up to eight randomly shifted k-meshes.", "BoltzTraP2 interpolated the bands from 99 k-points that symmetry leaves distinct, and misses further points near the edges by about 2 meV. The crystal's lattice planes lie up to 8.6 Å apart, so each k-point near a band edge was put on a line of 16 across the zone, at right angles to those planes. As a check, the sums were repeated with lines of half as many, with other random shifts. That changes the given tables of Seebeck coefficients and conductivities by 1% or less, with a coefficient's size taken as at least 86 μV/K and at most 500.", "The highest power factor is sought among the dopings of 10¹⁷ to 10²¹ per cm³ that give the coefficient the carriers' own sign, and leave the Fermi level within 0.5 eV of the gap. At 900 K it is still rising at one of those limits."]}, "run_times": {"this_property": ["r²SCAN single point, 2 runs (22 atoms): 30 s (3×3×3 k-mesh) and 33 s (80 k-points) on 4 vCPUs.", "r²SCAN single point with band energies, 2 runs (22 atoms, 3×3×3 k-mesh): 13 s (bands at 14 k-points) and 25 s (bands at 41 k-points) on 16 vCPUs (AMD EPYC).", "r²SCAN single point with band energies (22 atoms, 3×3×3 k-mesh, bands at 12 k-points): 39 s on 4 vCPUs (AMD EPYC).", "r²SCAN+SOC single point with band energies, 3 runs (22 atoms, 3×3×3 k-mesh): from 33 s (bands at 12 k-points) to 82 s (bands at 48 k-points) on 16 vCPUs (AMD EPYC), summing to 2.5 min.", "r²SCAN+SOC single point with band energies (22 atoms, 3×3×3 k-mesh, bands at 67 k-points): 5.5 min on 16 vCPUs (Intel Xeon).", "BoltzTraP2, band interpolation and Boltzmann transport, 2 runs (22 atoms, 38 bands): 27 s (99 irreducible k-points) and 27 s (65 irreducible k-points) on 4 vCPUs (AMD EPYC).", "BoltzTraP2, band interpolation and search for valleys (22 atoms, 38 bands, 38 irreducible k-points): 2 s on 4 vCPUs (AMD EPYC).", "Together these used 2.5 vCPU-hours."]}}